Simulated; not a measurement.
{"formula": "Ga2Si2O7", "space_group": "P2_1/c", "property": "dielectric response", "method": {"name": "r²SCAN perturbation theory, at 0 K", "program": "dft", "known_error": "In our tests against measurements, in r²SCAN, electronic permittivities of main-group and closed-shell compounds were typically 4% too high (65 crystals), and static ones under 20 were 4% off (85, mostly measured at room temperature)."}, "notes": ["The indices and the reflectance, at normal incidence, hold well below the gap and above the vibrations, and the polarisability is by Clausius and Mossotti's relation. A single permittivity is a mean over directions, and the single index and the reflectance follow from the mean electronic permittivity. The principal indices are listed lowest first, and the birefringence is their spread.", "Tensors have x along a and y in the plane of a and b, and a Born tensor is that of the atom at its site's listed position, with a row for each direction of the field. An element's sites are numbered in the structure's order.", "The listed frequencies are harmonic, at Γ and transverse, with each degenerate set given once. Stability away from Γ wasn't calculated.", "The remaining notes are on the crystal's structure and ground state.", "The gap in r²SCAN is typically 20 to 30% too narrow, by our tests."], "caution": "The crystal's structure or ground state is in some doubt; see the notes after the results.", "values": {"static_permittivity": 8.12, "electronic_permittivity": 3.03, "ionic_permittivity": 5.09, "refractive_index": 1.74, "principal_refractive_indices": [1.721, 1.749, 1.753], "birefringence": 0.033, "reflectance_below_the_gap": 0.073, "electronic_polarisability_Å3_per_formula_unit": 11.6, "static_permittivity_tensor": [[7.95, 0, 1.16], [0, 6.55, 0], [1.16, 0, 9.84]], "electronic_permittivity_tensor": [[2.96, 0, -0.01], [0, 3.06, 0], [-0.01, 0, 3.07]], "born_charges_e": [{"site": "Ga", "mean": 3.1, "tensor": [[2.8, 0.16, -0.01], [0.07, 3.03, 0.03], [0.08, -0.12, 3.47]]}, {"site": "Si", "mean": 3.44, "tensor": [[3.61, 0.16, 0.09], [-0.06, 3.57, 0.16], [-0.01, -0.14, 3.14]]}, {"site": "O1", "mean": -1.87, "tensor": [[-1.9, 0.64, 0.67], [0.62, -1.95, -0.64], [0.73, -0.7, -1.76]]}, {"site": "O2", "mean": -1.93, "tensor": [[-2.0, -0.57, -0.26], [-0.6, -1.72, -0.05], [-0.32, -0.1, -2.07]]}, {"site": "O3", "mean": -1.74, "tensor": [[-1.46, 0.27, 0.23], [0.41, -2.2, -0.41], [0.21, -0.3, -1.55]]}, {"site": "O4", "mean": -1.94, "tensor": [[-1.98, -0.55, -0.39], [-0.47, -1.71, -0.21], [-0.32, -0.16, -2.12]]}], "infrared_active_frequencies_cm-1": [120, 139, 159, 167, 177, 207, 208, 233, 249, 251, 273, 310, 328, 350, 393, 435, 447, 457, 464, 515, 531, 548, 591, 597, 630, 835, 836, 918, 928, 1005, 1078, 1166, 1197], "permittivity_that_each_adds": [0.01, 0.5, 0.08, 0.03, 0.09, 1.05, 0.07, 0.37, 0.01, 0.06, 0.02, 0.69, 0.19, 0.11, 0.07, 0.14, 0.06, 0.04, 0.01, 0.12, 0.12, 0.12, 0.12, 0.2, 0.01, 0.13, 0.36, 0.02, 0.0, 0.13, 0.09, 0.03, 0.04], "other_optical_frequencies_cm-1": [101, 114, 150, 196, 197, 200, 215, 249, 310, 340, 348, 351, 369, 393, 426, 468, 478, 509, 526, 565, 595, 619, 698, 709, 840, 919, 945, 959, 1022, 1028], "highest_polar_longitudinal_frequency_cm-1": 1237}, "structure": {"cell": {"a": 4.739, "b": 9.414, "c": 5.525, "beta": 102.29}, "sites": [["Ga", "4e", 0.3487, 0.1823, 0.6462], ["Si", "4e", 0.1519, 0.6014, 0.332], ["O", "2a", 0, 0, 0], ["O", "4e", 0.103, 0.2091, 0.3102], ["O", "4e", 0.2991, 0.5085, 0.1505], ["O", "4e", 0.4043, 0.7018, 0.5019]], "relaxed_in": "r²SCAN", "starting_structure": "a calculated one from the Alexandria database"}, "ground_state": {"method": "r²SCAN", "program": "dft", "energy_above_hull_meV_per_atom": 32, "magnetic_order": "none"}, "notes_on_the_results": {"notes": ["Of the 5.09 that the ions add to the mean permittivity, 1.05 comes from the vibration at 207 cm⁻¹ (kinetic energy 47% O and 47% Ga), 0.69 from that at 310 cm⁻¹ (73% O and 25% Ga) and 0.50 from that at 139 cm⁻¹ (69% O and 22% Ga). The polar vibrations' mean frequency, weighted by what each adds and taken over inverse squares, is 249 cm⁻¹.", "The lowest optical vibration's kinetic energy is 75% Ga and 18% O, and the highest one's 81% O and 19% Si.", "The structure's symmetry forbids piezoelectricity.", "The remaining notes are on the crystal's structure and ground state.", "Learned potentials relaxed some other structures of this formula and put them higher, and DFT didn't calculate them, so one may still be lower."]}, "run_times": {"this_property": ["r²SCAN DFPT Γ-point phonons, permittivity and Born charges with their ground state (22 atoms, 40 k-points, 48-point k-mesh for the field's response in a reduced basis): 9.5 min on 16 vCPUs (AMD EPYC)."]}}